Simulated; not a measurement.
{"formula": "Rh2NbIn", "space_group": "I4/mmm", "property": "electric field gradients and quadrupole couplings", "method": {"name": "r²SCAN", "program": "dft", "known_error": "In our tests on 74 crystals, 83 quadrupole couplings of various elements lay typically 10% from the measured ones, and within 25% four times in five, though small ones can be far off."}, "notes": ["The gradients are for atoms at rest. Vzz is the tensor's principal value of largest size. A coupling is the size of eQVzz/h, for the isotope's tabulated quadrupole moment Q (Stone, IAEA, INDC(NDS)-0833, 2021).", "Spin–orbit coupling is left out, which can move the gradients at and beside In. In our tests it moved some heavy elements' by next to nothing, and Bi's in Bi₂Se₃ by over half."], "caution": "Some of these results are doubtful; see the notes after them.", "values": {"sites": {"Rh": {"Vzz_1e21_V_per_m2": -3.46, "asymmetry": 0.0}, "Nb": {"Vzz_1e21_V_per_m2": -0.1, "asymmetry": 0.0, "isotope": "93Nb", "quadrupole_coupling_size_MHz": 0.789, "highest_NQR_line_MHz": 0.132}, "In": {"Vzz_1e21_V_per_m2": 3.18, "asymmetry": 0.0, "Vzz_axis": "along c", "isotope": "115In", "quadrupole_coupling_size_MHz": 59.3, "highest_NQR_line_MHz": 9.89}}}, "structure": {"cell": {"a": 4.156, "c": 7.426}, "sites": [["Rh", "4d", 0, 0.5, 0.25], ["Nb", "2a", 0, 0, 0], ["In", "2b", 0, 0, 0.5]], "relaxed_in": "r²SCAN", "starting_structure": "a calculated one from the Open Quantum Materials Database"}, "ground_state": {"method": "r²SCAN", "program": "dft", "energy_above_hull_meV_per_atom": 0, "magnetic_order": "none"}, "notes_on_the_results": {"notes": ["By Löwdin's projections, In's p orbital along the axis of Vzz holds 0.81 electrons, and the two across it 0.82 each on average. These counts move charge from anions to cations, so they compare only between sites with like neighbours, and to about 0.03 electron. In our tests an imbalance of under 0.2 electron followed the gradient poorly.", "At Rh and Nb, a coarser mesh of k-points may change the gradient by up to a quarter, or by 0.04 × 10²¹ V/m² where it is small."]}, "run_times": {"this_property": ["r²SCAN single point with electric field gradients (4 atoms, 16,000 k-points): 18 s on 16 vCPUs (AMD EPYC).", "r²SCAN single point with electric field gradients (4 atoms, 6,400 k-points): 20 s on 4 vCPUs (AMD EPYC).", "r²SCAN single point (4 atoms, 3,456 k-points): 20 s on 4 vCPUs (AMD EPYC).", "Together these used 7.5 vCPU-minutes."]}}